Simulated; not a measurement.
{"formula": "Yb2S3", "space_group": "Pnma", "property": "relaxed structure and formation energy", "method": {"name": "r²SCAN", "program": "our DFT code", "known_error": "On compounds other than oxides and halides in our tests, it missed measured formation enthalpies by 0.06 eV per atom and volumes by 1.6% on average. Its competing phases and elements may have used any of our builds. Put on one zero, their energies agreed within 0.13 meV per atom in nine of ten, but about one magnetic run in fifty ended in another state."}, "notes": ["The values with spin–orbit coupling rest on a further run, with no atom moved and the spins started along c. All the others leave it out. In our tests on six compounds, our DFT code and VASP differed by 0.01 eV per atom on average in the coupling's effect on the formation energy.", "The hull is built from a list of measured and predicted phases of these elements, in the same method. Most of those were relaxed by a learned potential and then loosely by DFT, which in a few left the potential's cell as it was.", "The states at the Fermi level are averaged over about 0.1 eV.", "A label such as Yb1 counts that element's sites, in the structure's order.", "The formation energy is relative to fcc Yb and orthorhombic S₈.", "r²SCAN binds trivalent Yb too weakly, by about 0.6 eV for each Yb atom beyond its usual error, and divalent YbCl₂ by 0.4, in our tests against measurement. It also puts Yb's filled 4f levels too high, which narrows the gap of a compound of divalent Yb or closes it.", "r²SCAN can give a metal moments that are too large, or that the real one lacks, and can choose the wrong order."], "caution": "Some of these results are doubtful; see the notes after them.", "structure": {"cell": {"a": 10.541, "b": 3.834, "c": 10.369}, "sites": [["Yb", "4c", -0.0065, 0.25, 0.1875], ["Yb", "4c", 0.3128, 0.25, -0.0044], ["S", "4c", 0.0478, 0.25, 0.6298], ["S", "4c", 0.2306, 0.25, 0.3062], ["S", "4c", 0.3783, 0.25, 0.557]], "relaxed_in": "r²SCAN", "before_relaxation": {"source": "a calculated one from the Materials Project", "space_group": "Pnma", "cell": {"a": 11.434, "b": 4.051, "c": 10.271}, "sites": [["Yb", "4c", 0.003, 0.25, 0.1719], ["Yb", "4c", 0.3453, 0.25, 0.0186], ["S", "4c", 0.0286, 0.25, 0.6552], ["S", "4c", 0.2647, 0.25, 0.372], ["S", "4c", 0.3502, 0.25, 0.5568]]}}, "values": {"formation_energy_eV_per_atom": -2.011, "energy_above_hull_meV_per_atom": 77, "cohesive_energy_eV_per_atom": 4.59, "band_gap_eV": 0.0, "states_at_fermi_level_per_eV_per_atom": 0.81, "unenhanced_sommerfeld_coefficient_mJ_per_K2_per_mol_of_atoms": 1.9, "density_g_per_cm3": 7.01, "volume_Å3_per_atom": 20.95, "magnetic_order": "antiferromagnetic", "kind_of_order_is_decided_in_this_method": false, "net_moment_μB_per_formula_unit": 0.0, "formation_energy_with_spin_orbit_eV_per_atom": -2.045, "band_gap_with_spin_orbit_eV": 0.0, "states_at_fermi_level_with_spin_orbit_per_eV_per_atom": 0.87, "dimensions_of_bonding": 3, "is_polar": false, "nearest_neighbours_Å": {"Yb–S": 2.71}, "neighbours": {"Yb1": "7 S at 2.71 to 2.81 Å", "Yb2": "8 S (7 at 2.78 to 2.85 and 1 at 3.33 Å)", "S1": "5 Yb (2 at 2.73, 2 at 2.79 and 1 at 2.80 Å)", "S2": "5 Yb (4 at 2.77 to 2.79 and 1 at 3.33 Å)", "S3": "5 Yb (2 at 2.71, 1 at 2.81 and 2 at 2.85 Å)"}, "shortest_distances_of_other_pairs_Å": {"Yb–Yb": 3.8}, "lowest_mixture_of_other_formulas": [{"formula": "Yb8S11", "space_group": "Cmcm", "share_of_atoms": 0.95, "formation_energy_eV_per_atom": -2.197, "structure_is_by_analogy": true}, {"formula": "S", "share_of_atoms": 0.05}], "energy_above_that_mixture_meV_per_atom": 77}, "measured": ["Measured on Yb2S3 (cubic): band gap 2.38 eV.", "Measured on Yb2S3 (phase not stated): density 6.04 g/cm³ (theoretical density).", "Measured on Yb2S3 (rhombohedral, R-3c): density 6.04 g/cm³ (theoretical density).", "Measured on Yb2S3 (R-3c): volume 24.20 Å³/atom (diffraction).", "Measured on Yb2S3 (R-3c): volume 23.80 Å³/atom (293 K, diffraction)."], "notes_on_the_results": {"notes": ["DFT reaches this structure both by itself and after a learned potential has taken the relaxation's first steps. No distortion of lower symmetry was looked for, except any that an order of spins or orbitals brings, so the crystal may be unstable against one.", "The crystal's relaxation moved far from the starting structure.", "Through its 7 S, Yb1 shares faces with 2 Yb, edges with 8 Yb, and corners with 6 Yb. Through its 8 S, Yb2 shares faces with 4 Yb, edges with 6 Yb, and corners with 8 Yb.", "Another structure of this formula, in space group P2_1/m, lies 10 meV per atom above the crystal.", "The relaxed crystal is itself among the listed phases, one from the Materials Project, and the Materials Project or the COD lists a sample in its space group.", "The magnetic order is undecided, since the lowest states are too close to rank with confidence.", "With an open 4f shell on Yb, the crystal may really have a gap: in our tests r²SCAN left none in NaYbS₂, to which HSE06 gave 2.2 eV."]}, "run_times": {"relaxation_and_ground_state": ["Our DFT code, r²SCAN single point, 5 runs (20 atoms): from 42 s (84 k-points, light settings) to 2.9 min (20 k-points, spin-polarised) on 4 vCPUs (AMD EPYC), summing to 7.1 min.", "Our DFT code, r²SCAN single point, 123 runs: from 46 s (20 atoms, 224 k-points) to 26 min (20 atoms, 84 k-points, spin-polarised, light settings) on 16 vCPUs, summing to 14 h.", "Our DFT code, r²SCAN single point, 2 runs (20 atoms, 240 k-points, spin-polarised): 26 to 27 min each on 32 vCPUs (AMD EPYC).", "Our DFT code, r²SCAN relaxation, 8 runs (20 atoms): from 23 s (40 k-points, 2 steps) to 17 min (240 k-points, spin-polarised, 4 steps) on 16 vCPUs (AMD EPYC), summing to 49 min.", "Our DFT code, r²SCAN single point, with its SCF unconverged, 3 runs (20 atoms, spin-polarised): from 4.2 min (84 k-points, light settings) to 18 min (240 k-points) on 16 vCPUs (AMD EPYC), summing to 33 min.", "Our DFT code, r²SCAN single point, 3 runs (20 atoms, 84 k-points, spin-polarised, light settings): 25 to 32 s each on 16 vCPUs (AMD EPYC), summing to 84 s.", "Our DFT code, r²SCAN single point with band energies (40 atoms, 120 k-points, bands at 114 k-points, spin-polarised): 4.1 min on 16 vCPUs (AMD EPYC).", "Our DFT code, r²SCAN single point with density of states (40 atoms, 36 k-points, 288-point k-mesh for the density of states, spin-polarised): 2.4 min on 16 vCPUs (AMD EPYC).", "Our DFT code, r²SCAN+SOC single point with density of states (40 atoms, 36 k-points, 288-point k-mesh for the density of states): 9.2 min on 16 vCPUs (AMD EPYC).", "Together these used 283 vCPU-hours."]}}